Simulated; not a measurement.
{"formula": "YAg6F12", "space_group": "R-3", "property": "magnetic moments under pressure", "method": {"name": "r²SCAN, from cells of slightly less and more volume with the shape and atoms relaxed, at 0 K", "program": "dft", "known_error": "In our tests of r²SCAN on three strongly magnetic metals, the net moment's fall with pressure was within 12% of the measured one in two of them, but three times too small in YFe₂, and in 29 crystals whose d ln m/d ln V was 1 or more, another meta-GGA found no magnetic order in half, and typically differed by a factor of two in the rest."}, "notes": ["The remaining notes are on the crystal's structure and ground state.", "Without a U, r²SCAN can turn an insulating oxide or halide with moments into a metal.", "r²SCAN can give a metal moments that are too large, or that the real one lacks, and can choose the wrong order."], "structure": {"cell": {"a": 10.34, "c": 9.4}, "sites": [["Ag", "18f", 0.0383, 0.2513, 0.6462], ["Y", "3a", 0, 0, 0], ["F", "18f", 0.0103, 0.227, 0.3976], ["F", "18f", 0.0333, 0.1906, 0.8755]], "relaxed_in": "r²SCAN", "starting_structure": "a calculated one from the Alexandria database"}, "values": {"log_moment_slope_with_log_volume": 0.25, "hydrostatic_bulk_modulus_GPa": 58.2}, "ground_state": {"method": "r²SCAN", "program": "dft", "energy_above_hull_meV_per_atom": 48, "magnetic_order": "ferromagnetic"}, "notes_on_the_results": {"notes": ["With 2% less and more volume (steps of 0.02 in ln V), and the shape and atoms relaxed, in the same magnetic order, the pressure changes by +1.28 and −1.05 GPa, which is a bulk modulus of 58.2 GPa. Each 1% of volume changes a by 0.51% and c by −0.01%.", "The integral of the spin density's size, which is 0.17 μB per atom, changes by −0.47% when squeezed and by +0.51% when stretched, so d ln m/d ln V is 0.25. The net moment doesn't change."]}, "run_times": {"this_property": ["r²SCAN relaxation in a fixed cell, 7 runs (19 atoms, 325 k-points, spin-polarised): from 25 s (3 steps) to 98 s (5 steps) on 16 vCPUs, summing to 6.6 min."]}}